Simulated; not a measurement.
{"formula": "Sr2CaSnO", "space_group": "P4/mmm", "property": "Mössbauer parameters", "of": {"nucleus": "119Sn"}, "method": {"name": "r²SCAN+rVV10", "program": "dft", "known_error": "These runs use's own PAW data, which differ from the ground state's."}, "notes": ["The parameters are for atoms at rest. Velocities are for the γ ray of 23.87 keV. The splitting has the sign of eQVzz, for the excited level's tabulated quadrupole moment Q of −132 mb (Stone, IAEA, INDC(NDS)-0833, 2021).", "The isomer shift is against CaSnO₃ or SnO₂, from the density at the nucleus by a straight line that is fitted to the measured shifts of 27 sites. How well it ranks similar crystals hasn't been tested.", "Spin–orbit coupling is left out, which can move the gradients at and beside Sn. In our tests it moved some heavy elements' by next to nothing, and Bi's in Bi₂Se₃ by over half."], "caution": "The crystal's structure or ground state is in some doubt; see the notes after the results.", "structure": {"cell": {"a": 5.086, "c": 4.895}, "sites": [["Sr", "2e", 0, 0.5, 0.5], ["Ca", "1a", 0, 0, 0], ["Sn", "1c", 0.5, 0.5, 0], ["O", "1b", 0, 0, 0.5]], "relaxed_in": "r²SCAN+rVV10", "starting_structure": "a calculated one from the Alexandria database"}, "values": {"sites": {"Sn": {"isomer_shift_mm_per_s": 1.7, "quadrupole_splitting_mm_per_s": 0.56, "Vzz_1e21_V_per_m2": -6.77, "asymmetry": 0, "Vzz_axis": "along c"}}}, "ground_state": {"method": "r²SCAN+rVV10", "program": "dft", "energy_above_hull_meV_per_atom": 23, "magnetic_order": "none"}, "notes_on_the_results": {"notes": ["By Löwdin's projections in the DFT code, Sn's valence shell holds 1.29 s and 3.38 p electrons, of which the p orbital along the axis of Vzz holds 1.14 electrons, and the two across it 1.12 each on average. These counts move charge from anions to cations, so they compare only between sites with like neighbours, and to about 0.03 electron. In our tests an imbalance of under 0.2 electron followed the gradient poorly. In a few test crystals an s electron was worth about +3.6 mm/s of shift, and a p electron −0.4.", "The remaining notes are on the crystal's structure and ground state.", "The ground state's bands, in r²SCAN+rVV10, touch or overlap only slightly, and that functional can close a real gap."]}, "run_times": {"this_property": ["r²SCAN+rVV10 single point with electric field gradients (5 atoms, 3,168 k-points): 31 s on 4 vCPUs (Intel Xeon).", "r²SCAN+rVV10 single point with electric field gradients on a coarser k-mesh as a check (5 atoms, 1,458 k-points): 17 s on 4 vCPUs (Intel Xeon).", "r²SCAN+rVV10 single point (5 atoms, 288 k-points): 9 s on 4 vCPUs (AMD EPYC).", "Together these used 3.8 vCPU-minutes."]}}